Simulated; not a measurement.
{"formula": "AlP", "space_group": "F-43m", "property": "relaxed structure and ground state", "method": {"name": "PBE", "program": "dft", "in_general": "The crystal is relaxed with density functional theory in a plane-wave PAW code, using PBE, a GGA functional, with spin. DFT starts from a learned potential's guess (PET-MAD or PET-OMat) where that lies near the starting structure, and from the starting structure too where the guess goes far. A few collinear magnetic orders are tried wherever a moment survives, and the relaxation keeps the starting symmetry unless such an order lowers it. All this is at 0 K, for perfectly ordered crystals, without zero-point energy, spin–orbit coupling, a Hubbard U or long-range dispersion forces."}, "structure": {"cell": {"a": 5.508}, "sites": [["Al", "4a", 0, 0, 0], ["P", "4c", 0.25, 0.25, 0.25]], "relaxed_in": "PBE", "starting_structure": "a measured one from the Crystallography Open Database", "before_relaxation": {"space_group": "F-43m", "cell": {"a": 5.451}, "sites": [["Al", "4a", 0, 0, 0], ["P", "4c", 0.25, 0.25, 0.25]]}}, "values": {"volume_Å3_per_atom": 20.89, "density_g_per_cm3": 2.3, "formation_energy_eV_per_atom": -0.634, "band_gap_eV": 1.63, "least_direct_gap_eV": 3.08, "magnetic_order": "none"}, "measured": ["Measured at an unlisted temperature: a = 5.451 Å (Wyckoff, Crystal Structures, volume 1, 1963; COD 9008831). That cell is probably in the old kX units, and so may be 0.2% too short. The relaxed volume is 3.2% larger."], "notes_on_the_results": {"notes": ["Relaxed AlP: space group F-43m, 2 atoms in the primitive cell, 20.89 Å³ per atom, 2.30 g/cm³", "Neighbours: Al has 4 P at 2.39 Å [AlP₄ tetrahedron]. P has 4 Al at 2.39 Å. The shortest Al–Al distance is 3.89 Å.", "Formation energy: −0.634 eV per atom, from fcc Al (space group Fm-3m) and black P (space group Cmce; measured enthalpies start from red P or else from white P, which lies higher).", "Magnetism: no moments survive from a start with parallel spins.", "Band gap (PBE): 1.63 eV, indirect, from Γ to X. The least direct gap is 3.08 eV, at Γ."]}, "run_times": {"this_calculation": ["The learned potential PET-MAD, first guess at the structure, which DFT may not use (2 atoms): 13 s on 4 vCPUs (AMD EPYC).", "PBE single point, 2 runs (2 atoms): 1 s (6×6×6 k-mesh, spin-polarised) and 1 s (1,024 k-points) on 4 vCPUs (Intel Xeon).", "PBE relaxation (2 atoms, 6×6×6 k-mesh, 4 steps): 1 s on 4 vCPUs (Intel Xeon).", "PBE single point with band energies, 4 runs (2 atoms, 6×6×6 k-mesh): from 1 s (bands at 68 k-points) to 1 s (bands at 11 k-points) on 4 vCPUs (Intel Xeon), summing to 4 s.", "Together these used 80 vCPU-seconds."]}}